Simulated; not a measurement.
{"title": "FNO breaking the Si–O back bond of (*O)₂SiF₂, on amorphous SiO₂ with 4.1 OH per nm² (after 1 HF), at site 1", "sort": "cleavage of a back bond", "process": "chemical etching, by neutral molecules or atoms in a vacuum, with no ions, light or solvent", "equation": "(*O)₂SiF₂ + FNO(g) → (*O)SiF₃ + *ONO", "notation": "A star marks an atom that is bound to the rest of the solid, a dot a dangling bond, and (g) one molecule or atom in the gas.", "surface": "amorphous SiO₂ with 4.1 OH per nm². On the reacting Si atom, F took the place of OH. The surface had already been through (*O)₃SiF + HF(g) → (*O)₂SiF₂ + *OH. Each earlier step gave the lowest such product that a search found, whatever its barrier. The values are those of this slab's site 1 alone, and a glass's other sites can differ widely, even with the same formula.", "molecules": ["FNO, nitrosyl fluoride"], "series": [{"series": "A molecule breaks one of a surface atom's bonds (the proton's relay: none; the surface: amorphous SiO₂ with 4.1 OH per nm²; the site: 1; the bond: to *O (a back bond); the atom's end groups: F₂; the atom's bonds to the solid: 2; the earlier steps: 1 × HF)", "what_changes": "the etchant", "here": "FNO"}, {"series": "A molecule breaks one of a surface atom's bonds (the etchant: FNO; the proton's relay: none; the atom's end groups: F₂; the atom's bonds to the solid: 2; the earlier steps: 1 × HF; the kind of bond: one to the solid)", "what_changes": "the surface and its site", "here": "amorphous SiO₂ with 4.1 OH per nm²; site 1; (*O)₂SiF₂; bond to *O (a back bond)"}, {"series": "A molecule breaks one of a surface atom's bonds (the etchant: FNO; the proton's relay: none; the surface: amorphous SiO₂ with 4.1 OH per nm²; the site: 1; the atom's end groups at first: F; the kind of bond: one to the solid; the earlier steps' gas: HF)", "what_changes": "the number of earlier steps on that atom", "here": "1, (*O)₂SiF₂, bond to *O (a back bond)"}], "method": {"slab": "The slab was cut from a glass that the learned potential PET-MAD-S 1.6 quenched from the melt, and that r²SCAN+rVV10 relaxed to zero stress. Its lower part is held, and the cut bonds there are capped with H or OH. That potential chose which silanols to condense, and annealed the top, and r²SCAN+rVV10 then chose among several forms. For this record DFT relaxed all but the 34 held atoms of the slab's 102 (Si₂₉H₁₂O₅₉F₂), in a periodic cell of 12.05 by 12.04 Å at 91° (1.45 nm²) that is 25 Å high. The cell's sides and the held atoms' places were set beforehand, with our DFT code, another plane-wave PAW code.", "dft": "Plane-wave PAW DFT in VASP 6.6.1, with a cutoff of 500 eV, the Γ point alone, Gaussian smearing of 0.01 eV and a dipole correction. Each gas is one molecule in a box, at the same cutoff. The PAW datasets are VASP's F_GW_new, H_GW, N_GW_new, O_GW_new and Si, whose projectors are applied in real space on slabs. Structures were converged on r²SCAN+rVV10's own forces, to 0.03 eV/Å unless a doubt says otherwise, by our optimiser, in which a learned potential only chooses the next point. Each energy is then a single point from a fresh start, with its total moment held at a whole number. Where a closed shell on a slab had orbitals that polarise easily, or a narrow gap, a start with opposed moments was tried too, and a triplet if that won, if the gap was narrow or, in r²SCAN+rVV10, if one atom had filled and empty levels close together. A molecule with a small gap was tried at other total moments. Other methods began from r²SCAN+rVV10's moments, and on a slab kept an open shell's total. The lowest state is given, and that search can miss a lower one. The values in HSE06-D3(BJ), rev-vdW-DF2 and RPBE are such single points on r²SCAN+rVV10's structures, and not those methods' own minima or saddles. RPBE has no dispersion term, so can put a state that dispersion binds, as it does a large adsorbed molecule, far too high. Short launches in RPBE start each run, seed its spins, and print the charges of r²SCAN+rVV10's orbitals, which they then hold still. Their energies and forces, of which VASP can warn, aren't used. HSE06's exact exchange is on VASP's coarser grid (PRECFOCK = Fast), which by an estimate puts about 1% of such cases off by 0.02 to 0.05 eV, or over 10% of a small value.", "search": "Paths were searched with the potential PET-MAD (PET-MAD-S 1.6, learned from r²SCAN without spin), with D3(BJ) added. From 2 choices of reacting atoms it relaxed 179 poses with the bonds half made, tried to climb from 26 of them to saddles, and drove the bonds from 16 other starts, and found 9 paths, repeats included. 4 of the lowest paths were then tried in DFT. The record gives one that runs downhill from the gas if there is one, and otherwise the lowest, preferring those without side reactions. Each saddle has a negative curvature in DFT, and was followed down on both sides. A lower path, or another reaction altogether, may exist. Any barrier between the gas and the path's start wasn't searched for in DFT. Beside those counts, a second search from 40 new starts, with another learned potential, offered DFT two further paths. The path that is given came from it. Paths that begin after some other reaction were refused. That was so for 7 of the first search's tries, so another reaction may come first. The lowest product was also sought by a second search, from new starts.", "clusters": "A value “on a cluster” is the slab's in HSE06-D3(BJ), plus the named method's less HSE06-D3(BJ)'s on H4F3NO3Si2, which is cut from each structure around the reacting atoms, with H on its 4 cut bonds. A gas is its own cluster. Those runs are PySCF's, all-electron and scalar-relativistic (X2C), with density fitting and no counterpoise correction. The functionals are in x2c-TZVPPall with added diffuse functions, and the VV10 and rVV10 terms are evaluated on densities that were converged without them. CCSD(T) is on restricted Hartree–Fock orbitals in x2c-TZVPPall, with a frozen core, and without the empty natural orbitals that MP2 and HSE06 hardly fill. MP2 adds those orbitals and the step to x2c-QZVPPall with diffuse functions, without extrapolating. Whatever the cluster leaves out, such as most of a molecule's binding by dispersion, stays the hybrid's. As a test of the cut, the change from r²SCAN+rVV10 to HSE06-D3(BJ) in the barrier differs by 0.04 eV between cluster and slab, or 9% of that value. In six steps of deposition, ωB97M-V's values on a cluster lay a mean 0.07 eV (6%) from its values on the whole slab in our DFT code, mostly binding more, and 0.19 eV (25%) for one adsorption.", "zero_point_terms": "They are harmonic, from the vibrations of 9 atoms at and around the reacting bonds, with all the others held. DFT's are from central differences of 0.03 Å, which soften the turning of an X–H, so that a free H₂'s or HF's reads up to about 200i cm⁻¹. "}, "known_errors": ["Where 17 saddles from the same search were set against experiments, mostly for small molecules on silicon and metals, r²SCAN+rVV10's energy from the gas was off by 0.38 eV on average (70% of their mean size), and too low in 16. Against seven measured activation energies of eliminations from silanes, halodisilanes and germanes in the gas, r²SCAN+rVV10 with zero-point terms was off by 0.18 eV on average (8%), and missed our mark on the changes between like reactions (0.28 eV off, or about 100% of their mean size). On those molecules ωB97M-V (7%) and CCSD(T) (5%) met our marks. The highest step of one atom's removal didn't predict the measured activation energies of eight whole etches of Si and SiO₂, and missed our mark. Three of those, all by halogens or their atoms, had a stage for which no path to a stable product was found, and the other five were off by 0.8 eV on average (about 80%). These checks, and any counts of repeated searches, are from calculations in our DFT code, another code. The quickest 26 of 28 steps that were searched afresh in both codes had the same sort of outcome, though in one a search found only a part of the path. Their r²SCAN+rVV10 barriers and other energies differed by a mean 0.018 eV (under 2%), and by at most 0.05 eV but for two reaction energies (0.13 and 0.28 eV), whose searches probably found different products. The other 2 weren't compared.", "In a random 44 steps with a whole barrier, a harder search from another seed moved that by a mean 0.04 eV (3%), and lowered no highest saddle by over 0.05 eV, but in two it found only a barrier 0.3 or 0.5 eV (5 or 48%) higher. Of eight with a partial or stray path, it lowered one by 1.05 eV (75% of those barriers' mean). Of 11 with no barrier, it gave a saddle in one. ", "Energies are electronic ones, extrapolated to no smearing, with no zero-point, thermal or entropy terms and no spin–orbit coupling. They hold for this slab and coverage, and the slab's size wasn't varied for this case.", "A surface that earlier steps prepared may not be in its lowest form. "], "doubts": ["In this step both of the molecule's halves form new bonds. A step in which one atom is taken and the rest escapes as a radical wasn't searched, and may be easier.", "This is one patch of 1.5 nm² of one glass, whose sites differ from each other and from other patches'. It has strained small rings, and hollows about 5 Å deep."], "reacting_bonds": {"mechanism_searched": "The reacting Si atom gains F, and the O atom from which it parts gains NO.", "site_and_mechanism": "directly", "bonds_to_form": ["Si74–F103", "O77–N104"], "bonds_to_break": ["F103–N104", "Si74–O77"]}, "outcome": "Two saddles were found on the path.", "values": [{"quantity": "barrier", "definition": "The energy of saddle 1 less that of the adsorbed complex. It's the path's largest rise from a minimum to a later saddle. The path itself starts 0.20 eV above the latter, and no barrier between those two was calculated.", "eV": {"r²SCAN+rVV10": 0.42, "CCSD(T) on a cluster": 0.52, "HSE06-D3(BJ)": 0.58, "rev-vdW-DF2": 0.49, "RPBE": 0.8, "ωB97M-V on a cluster": 0.48}, "agreement": "The slab's 3 methods with dispersion span 0.16 eV, or 38% of r²SCAN+rVV10's value.", "zero_point_term_to_add_eV": {"r²SCAN+rVV10": 0.01}}, {"quantity": "saddle's energy from the gas", "definition": "The energy of saddle 1 less that of the reactants apart. It's negative where the saddle lies below the gas's level.", "eV": {"r²SCAN+rVV10": -0.1, "CCSD(T) on a cluster": 0.07, "HSE06-D3(BJ)": 0.15, "rev-vdW-DF2": 0.01, "RPBE": 0.66, "ωB97M-V on a cluster": 0.05}, "agreement": "The slab's 3 methods with dispersion disagree on the sign, and span 0.25 eV. RPBE, without dispersion, has the opposite sign to r²SCAN+rVV10. CCSD(T) on a cluster has the opposite sign to r²SCAN+rVV10. ωB97M-V on a cluster has the opposite sign to r²SCAN+rVV10.", "zero_point_term_to_add_eV": {"r²SCAN+rVV10": 0.04}}, {"quantity": "reverse barrier", "definition": "The energy of saddle 1 less that of the path's end. It's the largest such rise on the way back from the path's end.", "eV": {"r²SCAN+rVV10": 0.38, "CCSD(T) on a cluster": 0.49, "HSE06-D3(BJ)": 0.51, "rev-vdW-DF2": 0.42, "RPBE": 0.78, "ωB97M-V on a cluster": 0.4}, "agreement": "The slab's 3 methods with dispersion span 0.13 eV, or 34% of r²SCAN+rVV10's value.", "zero_point_term_to_add_eV": {"r²SCAN+rVV10": 0.01}}, {"quantity": "adsorption energy", "definition": "The energy of the adsorbed complex less that of the reactants apart. It's negative where the gas binds, before it reacts. Only places near the reacting sites were searched.", "eV": {"r²SCAN+rVV10": -0.52, "CCSD(T) on a cluster": -0.46, "HSE06-D3(BJ)": -0.43, "rev-vdW-DF2": -0.48, "RPBE": -0.14, "ωB97M-V on a cluster": -0.43}, "agreement": "The slab's 3 methods with dispersion agree on the sign, and span 0.09 eV, or 17% of r²SCAN+rVV10's value. RPBE, without dispersion, has the same sign as r²SCAN+rVV10.", "zero_point_term_to_add_eV": {"r²SCAN+rVV10": 0.02}}, {"quantity": "reaction energy", "definition": "The energy of the path's end less that of the reactants apart. It's negative where the step releases energy. The product is the minimum in which this path ends, and may not be the lowest.", "eV": {"r²SCAN+rVV10": -0.48, "CCSD(T) on a cluster": -0.43, "HSE06-D3(BJ)": -0.37, "rev-vdW-DF2": -0.41, "RPBE": -0.12, "ωB97M-V on a cluster": -0.36}, "agreement": "The slab's 3 methods with dispersion agree on the sign, and span 0.11 eV, or 23% of r²SCAN+rVV10's value. RPBE, without dispersion, has the same sign as r²SCAN+rVV10.", "zero_point_term_to_add_eV": {"r²SCAN+rVV10": 0.03}}, {"quantity": "reaction energy to the lowest product found", "definition": "The same equation's energy, to the lowest product of a separate search over sites and conformers, which a learned potential proposed and DFT relaxed. No path to that product was calculated. This case's series take this value. Its route or site: directly. In it Si74 is bonded to F100, F103, F101 and O77; O78 is bonded to N104 and Si71; F103 is bonded to Si74; N104 is bonded to O105 and O78.", "eV": {"r²SCAN+rVV10": -0.58, "HSE06-D3(BJ)": -0.53, "rev-vdW-DF2": -0.5, "RPBE": -0.08}, "agreement": "The slab's 3 methods with dispersion agree on the sign, and span 0.08 eV, or 14% of r²SCAN+rVV10's value. RPBE, without dispersion, has the same sign as r²SCAN+rVV10."}], "rate_constants": {"about": "log₁₀ of rates in s⁻¹ over one saddle at one site, by harmonic transition-state theory. Each takes its method's energies, and r²SCAN+rVV10's quantum vibrations of the atoms that the zero-point terms cover, with those under 50 cm⁻¹ raised to that. The spread is that of the methods with dispersion. It isn't the whole error, since tunnelling, other paths, anharmonic motion and the other atoms' entropy are left out. None is given where a barrier is too low for the theory, or from a molecule that the method binds by under 3kT. They haven't been checked against measurements, and aren't rates of growth or etching.", "tables": [{"of": "From the gas over saddle 1. It's for a free site and an ideal gas at 1 Torr, and holds while adsorbed molecules mostly desorb again. None is given where they would mostly fill the site.", "rates": [{"celsius": 25, "log10_per_second": {"r²SCAN+rVV10": 1.9, "CCSD(T) on a cluster": -1.0, "HSE06-D3(BJ)": -2.3, "rev-vdW-DF2": 0.0, "RPBE": -10.9, "ωB97M-V on a cluster": -0.6}, "spread_in_decades": 4.2}, {"celsius": 250, "log10_per_second": {"r²SCAN+rVV10": 1.7, "CCSD(T) on a cluster": 0.0, "HSE06-D3(BJ)": -0.7, "rev-vdW-DF2": 0.6, "RPBE": -5.7, "ωB97M-V on a cluster": 0.2}, "spread_in_decades": 2.4}, {"celsius": 600, "log10_per_second": {"r²SCAN+rVV10": 1.7, "CCSD(T) on a cluster": 0.7, "HSE06-D3(BJ)": 0.3, "rev-vdW-DF2": 1.1, "RPBE": -2.7, "ωB97M-V on a cluster": 0.9}, "spread_in_decades": 1.4}]}, {"of": "From the adsorbed complex over saddle 1. The molecule can desorb instead, so this doesn't rank gases by how readily they react.", "rates": [{"celsius": 25, "log10_per_second": {"r²SCAN+rVV10": 4.3, "CCSD(T) on a cluster": 2.6, "HSE06-D3(BJ)": 1.6, "rev-vdW-DF2": 3.1, "RPBE": -2.1, "ωB97M-V on a cluster": 3.4}, "spread_in_decades": 2.7}, {"celsius": 250, "log10_per_second": {"r²SCAN+rVV10": 7.3, "CCSD(T) on a cluster": 6.4, "HSE06-D3(BJ)": 5.8, "rev-vdW-DF2": 6.6, "RPBE": null, "ωB97M-V on a cluster": 6.8}, "spread_in_decades": 1.5}, {"celsius": 600, "log10_per_second": {"r²SCAN+rVV10": 9.0, "CCSD(T) on a cluster": 8.4, "HSE06-D3(BJ)": 8.0, "rev-vdW-DF2": 8.5, "RPBE": null, "ωB97M-V on a cluster": 8.6}, "spread_in_decades": 1.0}]}, {"of": "Backwards from the path's end over saddle 1.", "rates": [{"celsius": 25, "log10_per_second": {"r²SCAN+rVV10": 5.3, "CCSD(T) on a cluster": 3.4, "HSE06-D3(BJ)": 3.1, "rev-vdW-DF2": 4.7, "RPBE": -1.4, "ωB97M-V on a cluster": 5.0}, "spread_in_decades": 2.2}, {"celsius": 250, "log10_per_second": {"r²SCAN+rVV10": 8.1, "CCSD(T) on a cluster": 7.1, "HSE06-D3(BJ)": 6.9, "rev-vdW-DF2": 7.8, "RPBE": 4.3, "ωB97M-V on a cluster": 8.0}, "spread_in_decades": 1.2}, {"celsius": 600, "log10_per_second": {"r²SCAN+rVV10": 9.6, "CCSD(T) on a cluster": 9.0, "HSE06-D3(BJ)": 8.9, "rev-vdW-DF2": 9.4, "RPBE": 7.4, "ωB97M-V on a cluster": 9.5}, "spread_in_decades": 0.7}]}]}, "notes": ["Where two minima follow each other on the path, the saddle between them wasn't located. They can differ in conformation or in bonding."], "states": {"about": "All of these are r²SCAN+rVV10's, unless a key names another method. An atom's number is its place in the cell, and a bonded neighbour is any atom within about 1.3 times the sum of the covalent radii, which at a saddle can be a mere contact. Energies count from the surface before the step, with any arriving gas far away. An imaginary wavenumber is from DFT's curvature along a direction that the optimiser's model gave, so its size is roughly a lower limit. Stiff vibrations are the harmonic ones above 1300 cm⁻¹, of the atoms around the reacting bonds alone. A slab's gap and edges are those of the whole thin slab at its k-points, surface states and underside included, so they aren't the material's own. Where a molecule has no bound empty level, its LUMO is a state of its box. The dipole is the whole cell's, and is positive where its positive end is on top. Bader's charges are from VASP's smooth valence density, in basins that critic2 found, and in tests lay up to 0.23 e from those of our DFT code (about 6% of Si's, and 10% of H's). ", "in_order": [{"state": "the surface before the step", "is": "a minimum", "lengths_Å": {"Si74–O77": 1.61}, "bonded_neighbours_Å": {"Si74": "F100 1.57, F101 1.58, O78 1.60, O77 1.61", "O77": "Si74 1.61, Si69 1.62"}, "bader_charges_e": {"Si74": 3.27, "O77": -1.62}, "gap_eV": {"r²SCAN+rVV10": 6.33, "HSE06-D3(BJ)": 7.42}, "band_edges_from_the_vacuum_eV": {"r²SCAN+rVV10": {"highest_filled": -8.03, "lowest_empty": -1.7}, "HSE06-D3(BJ)": {"highest_filled": -8.96, "lowest_empty": -1.54}}, "dipole_e_Å": -0.29, "angles_deg": {"Si74–O77–Si69": 133}}, {"state": "the arriving gas", "is": "a molecule of NOF", "lengths_Å": {"F103–N104": 1.54}, "stiff_vibrations_per_cm": [1976], "bonded_neighbours_Å": {"F103": "N104 1.54", "N104": "O105 1.13, F103 1.54"}, "bader_charges_e": {"F103": -0.39, "N104": 0.9}, "homo_lumo_gap_eV": {"r²SCAN+rVV10": 4.02, "HSE06-D3(BJ)": 5.59}}, {"state": "the adsorbed complex", "is": "a minimum off the path, the lowest that was found with the gas whole, which may lie at another site", "energy_eV": -0.52, "lengths_Å": {"F103–N104": 1.65, "F103–H99": 1.76, "F103–O98": 2.71}, "stiff_vibrations_per_cm": [2093], "bonded_neighbours_Å": {"O98": "H99 0.97, Si79 1.61", "H99": "O98 0.97", "F103": "N104 1.65", "N104": "O105 1.11, F103 1.65"}, "bader_charges_e": {"O98": -1.5, "H99": 0.7, "F103": -0.48, "N104": 0.97, "sum over the atoms from the gas": 0.0}, "gap_eV": {"r²SCAN+rVV10": 3.07, "HSE06-D3(BJ)": 4.68}, "dipole_e_Å": -0.45}, {"state": "the path's start", "is": "a minimum", "energy_eV": -0.32, "lengths_Å": {"Si74–F103": 4.12, "O77–N104": 3.41, "F103–N104": 1.62, "Si74–O77": 1.61}}, {"state": "saddle 1", "is": "a saddle", "energy_eV": -0.1, "lengths_Å": {"Si74–F103": 2.16, "O77–N104": 2.82, "F103–N104": 1.75, "Si74–O77": 1.62}, "angles_deg": {"N104–F103–Si74": 118, "O77–Si74–F103": 80, "F103–N104–O77": 60, "Si74–O77–N104": 94}, "stiff_vibrations_per_cm": [2151], "bonded_neighbours_Å": {"Si74": "F100 1.57, F101 1.59, F103 2.16, O77 1.62, O78 1.66", "O77": "Si69 1.61, Si74 1.62", "F103": "N104 1.75, Si74 2.16", "N104": "O105 1.11, F103 1.75"}, "bader_charges_e": {"Si74": 3.28, "O77": -1.61, "F103": -0.55, "N104": 1.03, "sum over the atoms from the gas": -0.01}, "gap_eV": {"r²SCAN+rVV10": 2.64, "HSE06-D3(BJ)": 4.19}, "dipole_e_Å": -0.35}, {"state": "intermediate 1", "is": "a minimum", "energy_eV": -0.15, "lengths_Å": {"Si74–F103": 1.83, "O77–N104": 2.79, "F103–N104": 1.94, "Si74–O77": 1.64}}, {"state": "intermediate 2", "is": "a minimum", "energy_eV": -0.35, "lengths_Å": {"Si74–F103": 1.61, "O77–N104": 1.92, "F103–N104": 2.86, "Si74–O77": 1.91}}, {"state": "saddle 2", "is": "a saddle", "energy_eV": -0.32, "lengths_Å": {"Si74–F103": 1.59, "O77–N104": 1.76, "F103–N104": 3.02, "Si74–O77": 2.21}, "angles_deg": {"N104–F103–Si74": 96, "O77–Si74–F103": 80, "F103–N104–O77": 55, "Si74–O77–N104": 127}, "stiff_vibrations_per_cm": [2057], "bonded_neighbours_Å": {"Si74": "F100 1.57, F103 1.59, F101 1.61, O78 1.62, O77 2.21", "O77": "Si69 1.64, Si74 2.21", "F103": "Si74 1.59", "N104": "O105 1.12"}, "bader_charges_e": {"Si74": 3.28, "O77": -1.2, "F103": -0.84, "N104": 0.87, "sum over the atoms from the gas": -0.43}, "gap_eV": {"r²SCAN+rVV10": 3.05, "HSE06-D3(BJ)": 4.58}, "dipole_e_Å": -0.36}, {"state": "the path's end", "is": "a minimum", "energy_eV": -0.48, "lengths_Å": {"Si74–F103": 1.57, "O77–N104": 1.58, "F103–N104": 3.59, "Si74–O77": 3.03}, "stiff_vibrations_per_cm": [1910], "bonded_neighbours_Å": {"Si74": "F100 1.56, F103 1.57, F101 1.58, O78 1.60", "O77": "N104 1.58, Si69 1.65", "F103": "Si74 1.57", "N104": "O105 1.14, O77 1.58"}, "bader_charges_e": {"Si74": 3.29, "O77": -1.06, "F103": -0.84, "N104": 0.77, "sum over the atoms from the gas": -0.57}, "gap_eV": {"r²SCAN+rVV10": 3.47, "HSE06-D3(BJ)": 4.98}, "dipole_e_Å": -0.21}]}, "structures": {"about": "Positions in Å of the reacting groups and the atoms that hold them, with the vacuum along +z. The minima and saddles are r²SCAN+rVV10's. The slab is periodic in its plane, so two bonded atoms may be printed a cell apart.", "the path's start": "Si69 6.32 -1.00 14.37; Si74 8.03 0.64 16.13; O77 6.87 0.37 15.03; O78 9.47 0.21 15.60; F100 7.72 -0.17 17.44; F101 8.00 2.16 16.50; F103 5.57 3.94 16.11; N104 4.75 3.04 15.05; O105 4.03 3.69 14.48", "saddle 1": "Si69 6.34 -0.98 14.39; Si74 8.03 0.93 15.93; O77 6.81 0.45 14.98; O78 9.25 -0.07 15.42; F100 7.91 0.54 17.46; F101 8.76 2.32 15.68; F103 6.52 2.35 16.53; N104 5.31 2.81 15.36; O105 5.00 3.85 15.57", "saddle 2": "Si69 6.31 -0.96 14.41; Si74 8.34 0.80 16.53; O77 6.70 0.49 15.07; O78 9.15 0.10 15.32; F100 7.45 -0.15 17.42; F101 9.55 1.10 17.54; F103 7.79 2.28 16.40; N104 5.36 1.58 14.76; O105 5.21 2.28 15.61", "the path's end": "Si69 6.30 -0.89 14.40; Si74 8.98 0.81 16.94; O77 6.65 0.60 15.02; O78 9.49 0.17 15.58; F100 7.84 -0.04 17.59; F101 10.17 0.85 17.97; F103 8.49 2.30 16.78; N104 5.38 1.51 15.16; O105 5.62 2.42 15.80"}, "run_times": ["search for the lowest product with the learned potential PET-MAD and D3(BJ), 3 runs (102 to 105 atoms): 391 to 700 s each on 16 vCPUs (AMD EPYC, Intel Xeon).", "relaxations with the learned potential PET-MAD and D3(BJ) (102 atoms): 377 s on 8 vCPUs (AMD EPYC).", "search for the step's paths with the learned potential PET-MAD and D3(BJ) (105 atoms): 5,519 s on 16 vCPUs (AMD EPYC).", "starts for a second search with the learned potential PET-MAD and D3(BJ) (105 atoms): 561 s on 8 vCPUs (AMD EPYC).", "searches for saddles and their ends with a learned potential, and not DFT (105 atoms): 89 s on one shared H100.", "single points on a second search's paths with the learned potential PET-MAD and D3(BJ) (105 atoms): 143 s on 4 vCPUs (AMD EPYC).", "first guesses at the step's saddles with the learned potential PET-MAD and D3(BJ) (105 atoms): 610 s on 16 vCPUs (AMD EPYC).", "relaxations with a learned potential, and not DFT (105 atoms): 47 s on one shared H100.", "checks of the proposed structures with the learned potential PET-MAD and D3(BJ) (105 atoms): 35 s on 8 vCPUs (Intel Xeon).", "single points of a molecule or a capped cluster in HSE06-D3(BJ), ωB97M-V, r²SCAN+rVV10, in a triple-zeta basis, in PySCF, 6 runs (3 to 13 atoms): 19 to 125 s each on 8 vCPUs (AMD EPYC, Intel Xeon).", "CCSD(T) of a molecule or a capped cluster in a triple-zeta basis, with MP2 in a quadruple-zeta one, in PySCF, 2 runs (3 to 10 atoms): 12 to 88 s each on 8 vCPUs (AMD EPYC, Intel Xeon).", "CCSD(T) of a molecule or a capped cluster in a triple-zeta basis, with MP2 in a quadruple-zeta one, in PySCF, 4 runs (13 atoms): 463 to 824 s each on 16 vCPUs (AMD EPYC)."]}